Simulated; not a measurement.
{"formula": "Ca2MgRh3", "space_group": "P6_3/mmc", "property": "electric field gradients and quadrupole couplings", "method": {"name": "r²SCAN", "program": "dft", "known_error": "In our tests on 74 crystals, 83 quadrupole couplings of various elements lay typically 10% from the measured ones, and within 25% four times in five, though small ones can be far off."}, "notes": ["The gradients are for atoms at rest. Vzz is the tensor's principal value of largest size. A coupling is the size of eQVzz/h, for the isotope's tabulated quadrupole moment Q (Stone, IAEA, INDC(NDS)-0833, 2021)."], "caution": "Some of these results are doubtful; see the notes after them.", "values": {"sites": {"Ca": {"Vzz_1e21_V_per_m2": -0.1, "asymmetry": 0.0, "isotope": "43Ca", "quadrupole_coupling_size_MHz": 0.103, "highest_NQR_line_MHz": 0.022}, "Mg": {"Vzz_1e21_V_per_m2": -2.35, "asymmetry": 0.0, "Vzz_axis": "along c", "isotope": "25Mg", "quadrupole_coupling_size_MHz": 11.3, "highest_NQR_line_MHz": 3.39}, "Rh": {"Vzz_1e21_V_per_m2": -4.88, "asymmetry": 0.08}}}, "structure": {"cell": {"a": 5.521, "c": 8.409}, "sites": [["Ca", "4f", "1/3", "2/3", 0.0684], ["Mg", "2a", 0, 0, 0], ["Rh", "6h", 0.8273, 0.6546, 0.25]], "relaxed_in": "r²SCAN", "starting_structure": "a guess, made by putting other elements into another crystal's structure, and relaxing or resizing it with learned potentials"}, "ground_state": {"method": "r²SCAN", "program": "dft", "energy_above_hull_meV_per_atom": 5, "magnetic_order": "none"}, "notes_on_the_results": {"notes": ["At Ca and Rh, a coarser mesh of k-points may change the gradient by up to a quarter, or by 0.04 × 10²¹ V/m² where it is small."]}, "run_times": {"this_property": ["r²SCAN single point with electric field gradients (12 atoms, 1,152 k-points): 11 s on 16 vCPUs (AMD EPYC).", "r²SCAN single point with electric field gradients (12 atoms, 486 k-points): 18 s on 4 vCPUs (AMD EPYC).", "Together these used 4.1 vCPU-minutes."]}}